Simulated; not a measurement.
{"formula": "LaCuGa2Al", "space_group": "I-4m2", "property": "plasma frequency and Fermi velocity", "method": {"name": "r²SCAN", "program": "The DFT code and BoltzTraP2 26.3.1", "known_error": "In our tests on 28 metals, its plasma frequencies missed the measured ones by 13% in the median and were mostly too high, most of all in the magnets Fe and FeSn, at 1.7 and 2.6 times the measured."}, "notes": ["BoltzTraP2 interpolated the bands from 187 irreducible k-points. The sums over the Fermi surface are at 300 K, without spin–orbit coupling. The plasma frequency is Drude's, unscreened. All electrons are taken to have one mean free path λ, which isn't calculated. Correlations that make electrons heavier are left out."], "structure": {"cell": {"a": 4.213, "c": 10.788}, "sites": [["La", "2a", 0, 0, 0], ["Cu", "2c", 0, 0.5, 0.25], ["Ga", "4e", 0, 0, 0.3822], ["Al", "2d", 0, 0.5, 0.75]], "relaxed_in": "r²SCAN", "starting_structure": "a calculated one from the Alexandria database"}, "values": {"plasma_frequency_eV": 4.23, "rms_fermi_velocity_1e5_m_per_s": 6.89, "resistivity_times_mean_free_path_1e-16_ohm_m2": 20.4, "lowest_plasma_frequency_eV": 3.34, "highest_plasma_frequency_eV": 4.61, "resistivity_times_mean_free_path_along_best_axis_1e-16_ohm_m2": 18.7, "resistivity_times_mean_free_path_along_worst_axis_1e-16_ohm_m2": 24.9}, "ground_state": {"method": "r²SCAN", "program": "dft", "energy_above_hull_meV_per_atom": 20, "magnetic_order": "none"}, "notes_on_the_results": {"notes": ["The plasma frequency is 4.61 eV in the ab plane and 3.34 along c, with a root mean square of 4.23. On their own k-mesh, these sums have 0.28 states per eV and atom at the Fermi level.", "The resistivity times λ is 18.7 × 10⁻¹⁶ Ω m² in the ab plane and 24.9 along c, with a harmonic mean of 20.4."]}, "run_times": {"this_property": ["r²SCAN single point with band energies, 3 runs (5 atoms, 512 k-points): from 12 s (bands at 89 k-points) to 26 s (bands at 320 k-points) on 4 vCPUs (AMD EPYC), summing to 53 s.", "BoltzTraP2, band interpolation and Boltzmann transport, 2 runs (5 atoms, 3 bands): 9 s (89 irreducible k-points) and 9 s (187 irreducible k-points) on 4 vCPUs (AMD EPYC).", "Together these used 4.7 vCPU-minutes."]}}